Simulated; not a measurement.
{"material": "Nb₃Pb on 6H-SiC(0001)", "family": "contacts to silicon carbide", "design": {"semiconductor": "6H-SiC", "face": "(0001)", "contact": "Nb3Pb"}, "name": "Nb₃Pb on 6H-SiC(0001)", "semiconductor": "6H-SiC", "semiconductor_face": "(0001)", "contact": "Nb3Pb", "contact_structure": "relaxed from COD 1523834", "contact_space_group": "Pm-3n", "spin": "none, so any magnetic order is left out", "terminating_element": null, "segregated_element": null, "method": "Periodic cells of alternating semiconductor and contact, each with two interfaces and its own orientation of the contact, which takes the strain. The learned potential PET-MAD chose each cell's endings and arrangement. Our DFT code then relaxed all but the semiconductor's middle in r²SCAN (PAW, 480 eV). A barrier joins r²SCAN's Fermi level to the bulk's HSE06 band edges through the electrostatic potential in that middle, with spin–orbit coupling in the valence edge. It is the named face's, and the interface energy is the mean of that face's and the opposite one's. The interface energy is against the bulk semiconductor and the strained contact, whose strain energy is the learned potential's, at the chemical potentials given, which are in the middle of any range that is left free, and against the pure element for any added atoms. That with no reservoir has each cell at the potentials that favour it least, of those that the two crystals allow. A relaxation has settled once its forces are under 0.12 eV/Å and the next step promises under 0.03 eV, or once they are under 0.35 eV/Å and two steps have gained under 0.03 eV.", "check_against_measurements": {"summary": "This method failed its comparison with measurements on such contacts. Against 8 published barriers of cleanly laid or reacted contacts on bare 6H-SiC, it was 0.39 eV off (root mean square), and 0.18 eV too high on average. Seven more, on oxygen-covered 3C-SiC, were 0.71 eV too low. Over all 15, the difference between two contacts was 0.51 eV off, which is worse than the 0.41 eV of predicting none, and had the right sign in only 12 of 23 pairs that differ by 0.2 eV or more. Most compounds, and interface energies, are unchecked. The calculated gaps are 0.11 to 0.14 eV under the measured ones in Hara's thesis (Kyoto University). So these values are this method's, and aren't known to be a real contact's.", "properties": {}}, "notes": ["with one cell, the barrier is that of the arrangement found, and another search could give a different one", "on this polar face the barrier is rough, as the potential's slope in the semiconductor's middle is followed in a straight line to the face", "every interface is clean and at 0 K; the search lets the outer 3 to 4 Å of each crystal mix, which for a reactive metal can take up most or all of the contact, as that may be only 11 Å thick", "the search is short and can miss the lowest arrangement, and the barriers have no image lowering or band bending", "the k-mesh is shifted to leave out the zone's centre, so states at a band's very edge aren't sampled; a negative barrier means that the Fermi level lies in the band, and its size is rough", "VASP supplied the band edges' small steps from the k-mesh to the true extrema, and the spin–orbit shift", "the search could add or remove outer atoms, so the element that meets the contact needn't be the one that usually ends this face"], "electron_barrier_eV": 0.59, "hole_barrier_eV": 2.32, "hse06_band_gap_eV": 2.91, "interface_energy_J_per_m2": 1.54, "interface_energy_with_no_reservoir_J_per_m2": 1.54, "values_are": "means over the cells", "cells_without_a_result": 0, "barrier_standard_error_eV": 0.27, "barrier_standard_error_is": "from the 0.27 eV by which such a contact's cells usually scatter", "chemical_potentials_against_the_elements_eV": {"Si": -0.36, "C": -0.36, "Nb": 0.03, "Pb": 0.03}, "cells": [{"contact_face": "(210)", "contact_strains_percent": [2.8, -0.4], "area_angstrom2": 65.6, "formula": "C72Nb36Pb11Si72", "electron_barrier_eV": 0.59, "hole_barrier_eV": 2.32, "interface_energy_J_per_m2": 1.54, "rough_electron_barrier_at_the_opposite_face_eV": 0.97, "k_mesh": [6, 2, 1], "largest_force_eV_per_angstrom": 0.066, "relaxation_settled": true, "thickest_mixed_layer_angstrom": 0.0, "contact_atoms": 47, "contact_atoms_over_3.6_angstrom_from_the_semiconductors": 31, "structure_from_the_learned_potential": {"lattice_angstrom": [[0.0, 5.329, 0.0], [-12.307, 0.0, 0.0], [-5.445, 1.899, 36.751]], "species": ["Nb", "Nb", "Nb", "Nb", "Pb", "Nb", "Pb", "Pb", "Nb", "Nb", "Nb", "Nb", "Nb", "Nb", "C", "C", "C", "C", "C", "C", "C", "C", "Si", "Si", "Si", "Si", "Si", "Si", "Si", "Si", "C", "C", "C", "C", "C", "C", "C", "C", "Si", "Si", "Si", "Si", "Si", "Si", "Si", "Si", "C", "C", "C", "C", "C", "C", "C", "C", "Si", "Si", "Si", "Si", "Si", "Si", "Si", "Si", "C", "C", "C", "C", "C", "C", "C", "C", "Si", "Si", "Si", "Si", "Si", "Si", "Si", "Si", "C", "C", "C", "C", "C", "C", "C", "C", "Si", "Si", "Si", "Si", "Si", "Si", "Si", "Si", "C", "C", "C", "C", "C", "C", "C", "C", "Si", "Si", "Si", "Si", "Si", "Si", "Si", "Si", "C", "C", "C", "C", "C", "C", "C", "C", "Si", "Si", "Si", "Si", "Si", "Si", "Si", "Si", "C", "C", "C", "C", "C", "C", "C", "C", "Si", "Si", "Si", "Si", "Si", "Si", "Si", "Si", "C", "C", "C", "C", "C", "C", "C", "C", "Si", "Si", "Si", "Si", "Si", "Si", "Si", "Si", "Nb", "Nb", "Nb", "Nb", "Nb", "Nb", "Pb", "Pb", "Nb", "Pb", "Nb", "Nb", "Nb", "Nb", "Nb", "Pb", "Nb", "Nb", "Pb", "Nb", "Nb", "Nb", "Nb", "Pb", "Nb", "Nb", "Pb", "Nb", "Nb", "Nb", "Nb", "Pb", "Nb"], "cartesian_positions_angstrom": [[-9.42, 3.222, -14.787], [-5.774, 1.584, -14.787], [-3.098, 2.909, -14.646], [-6.002, 4.297, -14.688], [-0.065, 3.274, -14.525], [-10.898, 0.587, -14.255], [-3.375, 0.176, -13.257], [-7.574, 2.642, -12.789], [-9.166, 5.293, -12.1], [-4.626, 2.722, -12.062], [-1.563, 2.555, -12.072], [-10.692, 2.715, -12.096], [-0.047, 5.314, -12.067], [-6.142, 0.053, -11.975], [-10.768, 0.879, -10.452], [-3.072, 3.477, -10.424], [-12.304, 3.545, -10.424], [-1.498, 0.909, -10.403], [-9.28, 3.581, -10.373], [-4.673, 0.933, -10.364], [-6.094, 3.593, -10.353], [-7.691, 0.827, -10.339], [-1.578, 4.446, -9.824], [-9.202, 1.779, -9.785], [-3.09, 1.725, -9.76], [-4.559, 4.468, -9.754], [-6.185, 1.811, -9.726], [-12.293, 1.786, -9.741], [-7.692, 4.399, -9.734], [-10.782, 4.451, -9.724], [-1.541, 4.441, -7.91], [-9.237, 1.777, -7.888], [-3.073, 1.762, -7.872], [-4.594, 4.445, -7.864], [-12.295, 1.784, -7.868], [-10.784, 4.452, -7.855], [-6.169, 1.782, -7.846], [-7.695, 4.419, -7.851], [-1.541, 2.669, -7.25], [-4.612, 2.662, -7.236], [-6.15, 5.323, -7.235], [-0.014, 0.003, -7.237], [-9.23, 0.002, -7.235], [-3.068, -0.004, -7.229], [-10.766, 2.668, -7.23], [-7.7, 2.657, -7.214], [-9.232, 0.002, -5.347], [-10.768, 2.666, -5.346], [-6.152, 5.325, -5.346], [-7.698, 2.66, -5.334], [-3.072, 5.327, -5.344], [-4.614, 2.663, -5.347], [-0.007, 0.002, -5.35], [-1.539, 2.668, -5.356], [-10.771, 4.443, -4.718], [-0.003, 1.778, -4.72], [-7.692, 4.44, -4.717], [-9.233, 1.776, -4.712], [-4.613, 4.439, -4.717], [-6.153, 1.774, -4.717], [-1.539, 4.44, -4.715], [-3.075, 1.776, -4.719], [-10.768, 4.441, -2.831], [0.0, 1.776, -2.831], [-7.692, 4.441, -2.831], [-9.23, 1.776, -2.831], [-4.615, 4.441, -2.831], [-6.153, 1.776, -2.831], [-1.538, 4.441, -2.831], [-3.077, 1.776, -2.831], [0.0, 3.553, -2.204], [-1.538, 0.888, -2.204], [-9.23, 3.553, -2.204], [-10.768, 0.888, -2.204], [-6.153, 3.553, -2.204], [-7.692, 0.888, -2.204], [-3.077, 3.553, -2.204], [-4.615, 0.888, -2.204], [0.0, 3.553, -0.317], [-1.538, 0.888, -0.317], [-9.23, 3.553, -0.317], [-10.768, 0.888, -0.317], [-6.153, 3.553, -0.317], [-7.692, 0.888, -0.317], [-3.077, 3.553, -0.317], [-4.615, 0.888, -0.317], [-9.23, 0.0, 0.314], [-10.768, 2.664, 0.314], [-6.153, 5.329, 0.314], [-7.692, 2.664, 0.314], [-3.077, 5.329, 0.314], [-4.615, 2.664, 0.314], [0.0, 0.0, 0.314], [-1.538, 2.664, 0.314], [-9.23, 0.0, 2.206], [-10.768, 2.664, 2.206], [-6.153, 5.329, 2.206], [-7.692, 2.664, 2.206], [-3.077, 5.329, 2.206], [-4.615, 2.664, 2.206], [0.0, 0.0, 2.206], [-1.538, 2.664, 2.206], [0.0, 3.553, 2.831], [-1.538, 0.888, 2.831], [-9.23, 3.553, 2.831], [-10.768, 0.888, 2.831], [-6.153, 3.553, 2.831], [-7.692, 0.888, 2.831], [-3.077, 3.553, 2.831], [-4.615, 0.888, 2.831], [0.002, 3.555, 4.722], [-1.538, 0.891, 4.721], [-9.227, 3.55, 4.728], [-10.766, 0.888, 4.725], [-6.155, 3.553, 4.727], [-7.692, 0.887, 4.728], [-3.08, 3.554, 4.721], [-4.616, 0.89, 4.723], [-10.764, 4.44, 5.344], [0.002, 1.78, 5.34], [-7.691, 4.441, 5.354], [-9.229, 1.774, 5.351], [-4.617, 4.444, 5.344], [-6.155, 1.776, 5.348], [-1.541, 4.441, 5.336], [-3.077, 1.777, 5.341], [-1.543, 4.439, 7.229], [-12.302, 1.781, 7.235], [-3.078, 1.775, 7.236], [-4.62, 4.448, 7.24], [-10.759, 4.438, 7.243], [-6.157, 1.779, 7.248], [-9.226, 1.775, 7.257], [-7.691, 4.444, 7.263], [-12.307, 5.326, 7.836], [-1.541, 2.663, 7.852], [-10.764, 2.663, 7.866], [-3.081, 5.329, 7.858], [-4.615, 2.671, 7.857], [-7.691, 2.667, 7.881], [-6.148, 0.008, 7.88], [-9.232, 5.331, 7.883], [-12.307, 5.319, 9.717], [-4.613, 2.675, 9.749], [-1.542, 2.652, 9.751], [-3.089, 5.324, 9.762], [-10.761, 2.658, 9.784], [-7.694, 2.679, 9.791], [-6.147, 0.018, 9.793], [-9.238, 0.004, 9.808], [-12.303, 1.751, 10.344], [-1.536, 4.442, 10.34], [-10.796, 4.437, 10.384], [-3.103, 1.773, 10.373], [-6.127, 1.811, 10.391], [-7.678, 4.46, 10.393], [-4.616, 4.423, 10.408], [-9.227, 1.785, 10.431], [-1.543, 2.621, 12.273], [-6.096, 0.14, 12.37], [-3.064, 5.288, 12.362], [-7.567, 2.704, 12.419], [-9.29, 5.262, 12.426], [-10.868, 2.664, 12.442], [-0.12, -0.017, 12.937], [-4.354, 2.56, 13.47], [-9.066, 2.194, 14.52], [-7.605, 4.804, 14.854], [-1.724, 3.769, 14.966], [-4.55, 5.16, 14.933], [-1.842, 1.144, 15.025], [-10.588, 4.968, 15.016], [-6.52, 2.15, 15.518], [-11.553, 2.343, 16.047], [-4.104, 2.384, 16.666], [-5.918, 4.994, 17.316], [-2.879, 5.033, 17.394], [-9.004, 3.632, 17.299], [-8.985, 0.959, 17.29], [-12.111, 5.012, 17.326], [-1.616, 2.367, 17.908], [-6.561, 2.329, 18.518], [-11.479, 2.31, 19.096], [-0.986, 5.033, 19.687], [-10.217, 4.97, 19.631], [-4.149, 3.72, 19.726], [-4.113, 1.033, 19.739], [-7.182, 4.994, 19.732], [-8.994, 2.276, 20.367], [-1.557, 2.389, 20.932], [-6.581, 2.484, 21.531]]}, "structure_relaxed_in_r2scan": {"lattice_angstrom": [[0.0, 5.329, 0.0], [-12.307, 0.0, 0.0], [-5.467, 1.859, 36.685]], "species": ["Nb", "Nb", "Nb", "Nb", "Pb", "Nb", "Pb", "Pb", "Nb", "Nb", "Nb", "Nb", "Nb", "Nb", "C", "C", "C", "C", "C", "C", "C", "C", "Si", "Si", "Si", "Si", "Si", "Si", "Si", "Si", "C", "C", "C", "C", "C", "C", "C", "C", "Si", "Si", "Si", "Si", "Si", "Si", "Si", "Si", "C", "C", "C", "C", "C", "C", "C", "C", "Si", "Si", "Si", "Si", "Si", "Si", "Si", "Si", "C", "C", "C", "C", "C", "C", "C", "C", "Si", "Si", "Si", "Si", "Si", "Si", "Si", "Si", "C", "C", "C", "C", "C", "C", "C", "C", "Si", "Si", "Si", "Si", "Si", "Si", "Si", "Si", "C", "C", "C", "C", "C", "C", "C", "C", "Si", "Si", "Si", "Si", "Si", "Si", "Si", "Si", "C", "C", "C", "C", "C", "C", "C", "C", "Si", "Si", "Si", "Si", "Si", "Si", "Si", "Si", "C", "C", "C", "C", "C", "C", "C", "C", "Si", "Si", "Si", "Si", "Si", "Si", "Si", "Si", "C", "C", "C", "C", "C", "C", "C", "C", "Si", "Si", "Si", "Si", "Si", "Si", "Si", "Si", "Nb", "Nb", "Nb", "Nb", "Nb", "Nb", "Pb", "Pb", "Nb", "Pb", "Nb", "Nb", "Nb", "Nb", "Nb", "Pb", "Nb", "Nb", "Pb", "Nb", "Nb", "Nb", "Nb", "Pb", "Nb", "Nb", "Pb", "Nb", "Nb", "Nb", "Nb", "Pb", "Nb"], "cartesian_positions_angstrom": [[-9.462, 3.226, -14.77], [-5.75, 1.585, -14.75], [-3.136, 2.91, -14.661], [-6.0, 4.303, -14.711], [-0.103, 3.281, -14.525], [-10.967, 0.606, -14.27], [-3.384, 0.179, -13.277], [-7.582, 2.686, -12.757], [-9.161, 5.331, -12.089], [-4.594, 2.726, -12.068], [-1.59, 2.536, -12.088], [-10.688, 2.69, -12.076], [-0.043, 5.308, -12.036], [-6.13, 0.018, -11.995], [-10.764, 0.882, -10.448], [-3.075, 3.48, -10.414], [-12.305, 3.534, -10.427], [-1.496, 0.901, -10.398], [-9.272, 3.59, -10.377], [-4.676, 0.934, -10.36], [-6.098, 3.585, -10.351], [-7.682, 0.836, -10.346], [-1.579, 4.433, -9.823], [-9.19, 1.786, -9.797], [-3.091, 1.734, -9.767], [-4.567, 4.467, -9.767], [-6.172, 1.805, -9.726], [-12.301, 1.784, -9.744], [-7.683, 4.409, -9.74], [-10.777, 4.447, -9.736], [-1.54, 4.438, -7.905], [-9.234, 1.778, -7.891], [-3.074, 1.759, -7.87], [-4.595, 4.447, -7.867], [-12.294, 1.782, -7.865], [-10.784, 4.45, -7.861], [-6.168, 1.784, -7.843], [-7.692, 4.424, -7.852], [-1.541, 2.666, -7.254], [-4.612, 2.664, -7.244], [-6.148, 5.326, -7.241], [-0.012, 0.001, -7.243], [-9.229, 0.003, -7.245], [-3.068, -0.005, -7.234], [-10.764, 2.667, -7.239], [-7.697, 2.659, -7.221], [-9.231, 0.003, -5.349], [-10.766, 2.667, -5.346], [-6.151, 5.325, -5.345], [-7.698, 2.66, -5.333], [-3.071, 5.327, -5.341], [-4.613, 2.664, -5.346], [-0.006, 0.001, -5.348], [-1.538, 2.667, -5.354], [-10.77, 4.443, -4.722], [-0.002, 1.778, -4.723], [-7.692, 4.44, -4.72], [-9.232, 1.776, -4.715], [-4.612, 4.439, -4.72], [-6.152, 1.774, -4.72], [-1.539, 4.44, -4.718], [-3.075, 1.776, -4.722], [-10.768, 4.441, -2.831], [0.0, 1.776, -2.831], [-7.692, 4.441, -2.831], [-9.23, 1.776, -2.831], [-4.615, 4.441, -2.831], [-6.153, 1.776, -2.831], [-1.538, 4.441, -2.831], [-3.077, 1.776, -2.831], [0.0, 3.553, -2.204], [-1.538, 0.888, -2.204], [-9.23, 3.553, -2.204], [-10.768, 0.888, -2.204], [-6.153, 3.553, -2.204], [-7.692, 0.888, -2.204], [-3.077, 3.553, -2.204], [-4.615, 0.888, -2.204], [0.0, 3.553, -0.317], [-1.538, 0.888, -0.317], [-9.23, 3.553, -0.317], [-10.768, 0.888, -0.317], [-6.153, 3.553, -0.317], [-7.692, 0.888, -0.317], [-3.077, 3.553, -0.317], [-4.615, 0.888, -0.317], [-9.23, 0.0, 0.314], [-10.768, 2.664, 0.314], [-6.153, 5.329, 0.314], [-7.692, 2.664, 0.314], [-3.077, 5.329, 0.314], [-4.615, 2.664, 0.314], [0.0, 0.0, 0.314], [-1.538, 2.664, 0.314], [-9.23, 0.0, 2.206], [-10.768, 2.664, 2.206], [-6.153, 5.329, 2.206], [-7.692, 2.664, 2.206], [-3.077, 5.329, 2.206], [-4.615, 2.664, 2.206], [0.0, 0.0, 2.206], [-1.538, 2.664, 2.206], [0.0, 3.553, 2.831], [-1.538, 0.888, 2.831], [-9.23, 3.553, 2.831], [-10.768, 0.888, 2.831], [-6.153, 3.553, 2.831], [-7.692, 0.888, 2.831], [-3.077, 3.553, 2.831], [-4.615, 0.888, 2.831], [0.002, 3.557, 4.72], [-1.538, 0.89, 4.719], [-9.225, 3.553, 4.724], [-10.766, 0.89, 4.723], [-6.155, 3.555, 4.725], [-7.691, 0.889, 4.724], [-3.079, 3.555, 4.72], [-4.616, 0.892, 4.721], [-10.761, 4.442, 5.343], [0.0, 1.782, 5.34], [-7.69, 4.445, 5.357], [-9.227, 1.777, 5.351], [-4.617, 4.447, 5.345], [-6.155, 1.779, 5.35], [-1.541, 4.441, 5.34], [-3.075, 1.779, 5.344], [-1.543, 4.441, 7.231], [-12.306, 1.784, 7.229], [-3.074, 1.779, 7.236], [-4.617, 4.451, 7.236], [-10.757, 4.442, 7.234], [-6.156, 1.783, 7.243], [-9.225, 1.778, 7.25], [-7.69, 4.451, 7.261], [-12.303, 5.328, 7.836], [-1.539, 2.667, 7.865], [-10.764, 2.666, 7.856], [-3.081, 5.333, 7.863], [-4.614, 2.675, 7.86], [-7.69, 2.674, 7.884], [-6.144, 0.012, 7.885], [-9.231, 5.336, 7.892], [-12.299, 5.321, 9.703], [-4.61, 2.68, 9.736], [-1.535, 2.657, 9.771], [-3.085, 5.328, 9.76], [-10.759, 2.661, 9.756], [-7.689, 2.686, 9.776], [-6.137, 0.026, 9.788], [-9.234, 0.012, 9.809], [-12.282, 1.745, 10.354], [-1.526, 4.461, 10.352], [-10.797, 4.427, 10.392], [-3.117, 1.774, 10.398], [-6.122, 1.821, 10.4], [-7.668, 4.468, 10.421], [-4.61, 4.416, 10.438], [-9.226, 1.802, 10.453], [-1.524, 2.65, 12.267], [-6.089, 0.134, 12.408], [-3.053, 5.284, 12.393], [-7.555, 2.722, 12.421], [-9.291, 5.294, 12.423], [-10.913, 2.673, 12.54], [-0.1, 0.011, 12.934], [-4.287, 2.546, 13.544], [-9.064, 2.183, 14.545], [-7.609, 4.799, 14.855], [-1.634, 3.769, 14.922], [-4.568, 5.16, 14.895], [-1.882, 1.138, 14.991], [-10.57, 4.913, 15.004], [-6.508, 2.132, 15.474], [-11.547, 2.294, 16.076], [-4.096, 2.354, 16.65], [-5.898, 4.95, 17.291], [-2.895, 4.988, 17.369], [-8.993, 3.608, 17.245], [-8.975, 0.937, 17.224], [-12.148, 4.981, 17.281], [-1.611, 2.303, 17.868], [-6.564, 2.302, 18.466], [-11.537, 2.29, 19.088], [-1.012, 4.984, 19.686], [-10.245, 4.931, 19.556], [-4.182, 3.7, 19.733], [-4.143, 0.989, 19.726], [-7.228, 4.984, 19.659], [-9.032, 2.233, 20.29], [-1.6, 2.35, 20.895], [-6.641, 2.463, 21.456]]}}], "run_times": ["structure search with the learned potential PET-MAD (191 atoms): 731 s on 16 vCPUs (Intel Xeon).", "r²SCAN relaxation in our DFT code (191 atoms): 463 s on 16 vCPUs (Intel Xeon).", "r²SCAN single point in our DFT code (191 atoms): 881 s on 16 vCPUs (Intel Xeon)."]}